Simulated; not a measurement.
{"formula": "Na2PbF6", "space_group": "P4_2/mnm", "property": "refractive index and optical absorption", "method": {"name": "r²SCAN by independent particles, moved to HSE06's gap, without excitons, local fields, phonons or spin–orbit coupling", "program": "dft", "known_error": "In our tests on 54 crystals with direct gaps over 1.2 eV, it missed the refractive index measured below the gap by 3% on average, while Abbe numbers were about a quarter too high, and absorption near the edge was often only half the measured."}, "notes": ["If p, d or f levels of Pb form a band edge, spin–orbit coupling mixes them, which can brighten a weak or forbidden transition, though not one that parity forbids, and can shrink the spread between polarisations.", "The onsets rest on HSE06's gap, which is too narrow in such halides, and leave out excitons, which lower a real edge and so take back part of that error. In our tests on five, that gap lay from 1.5 eV under the measured edge of absorption to 0.3 above it.", "The remaining notes are on the crystal's structure and ground state.", "The gap of a halide in r²SCAN is typically 25 to 35% too narrow, by our tests."], "values": {"refractive_index_at_long_wavelengths": 1.45, "electronic_permittivity": 2.11, "refractive_index_at_589_nm": 1.47, "refractive_index_at_589_nm_by_polarisation": {"across c": 1.46, "along c": 1.48}, "birefringence_at_long_wavelengths": 0.028, "birefringence_at_589_nm": 0.029, "abbe_number": 48, "onset_of_direct_absorption_at_1_per_μm_eV": 5.95, "onset_above_band_gap_eV": 0.28, "onset_of_direct_absorption_at_10_per_μm_eV": 6.25, "direct_absorption_at_589_nm_per_μm": 0, "efficiency_of_an_ideal_solar_cell_0.5_μm_thick_by_direct_absorption_percent": 0.0}, "structure": {"cell": {"a": 5.112, "c": 10.297}, "sites": [["Na", "4e", 0, 0, 0.3354], ["Pb", "2a", 0, 0, 0], ["F", "4f", 0.2876, 0.2876, 0], ["F", "8j", 0.3105, 0.3105, 0.3483]], "relaxed_in": "r²SCAN", "starting_structure": "a calculated one from the Alexandria database"}, "ground_state": {"method": "r²SCAN", "program": "dft", "energy_above_hull_meV_per_atom": 0, "magnetic_order": "none"}, "notes_on_the_results": {"notes": ["Every transition is moved up by 1.47 eV, which makes the least direct gap 5.68 eV, as in HSE06. That is also its band gap.", "The transition across r²SCAN's least direct gap, at Γ, is forbidden or nearly so: its Kane energy 2|p|²/m is under 0.01 eV. The first transition at that point whose mean Kane energy is 1 eV or more lies 0.27 eV higher.", "Some polarisation reaches 1 per μm at 5.94 eV, and at 6.15 eV all of them do, a spread of 0.21 eV. By axis, it is first reached at 5.94 eV across c and 6.15 eV along c.", "Up to 13 eV, the mean ε₂, smoothed by 0.1 eV, has peaks of 1.5 at 6.8 eV, 1.5 at 7.2 eV, 4.1 at 8.7 eV and 2.0 at 11.7 eV."]}, "run_times": {"this_property": ["HSE06 single point with band energies (18 atoms, 18 k-points, bands at 4 k-points): 22 s on 16 vCPUs (Intel Xeon).", "r²SCAN single point with independent-particle optics (18 atoms, 64 k-points, 131 bands, k·p interpolation between the k-points): 91 s on 4 vCPUs (Intel Xeon).", "r²SCAN single point with independent-particle optics (18 atoms, 64 k-points, 1 k-point for the optics, 33 empty bands): 31 s on 4 vCPUs (Intel Xeon).", "Together these used 14 vCPU-minutes."]}}